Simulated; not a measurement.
{"material": "amorphous Sn₀.₆Ta₀.₄O₂.₂ on 4H-SiC", "family": "amorphous insulators on GaN and silicon carbide", "design": {"channel": "4H-SiC", "host": "Sn", "guest": "Ta", "share": 0.4, "nitrogen": 0}, "what": "one periodic stack of amorphous Sn₀.₆Ta₀.₄O₂.₂ and 4H-SiC(0001), with two interfaces", "formula": "Sn18Ta12C120H24O78Si120", "method": "Quenched from the melt with the learned potential PET-MAD, and partly relaxed in r²SCAN with the channel's inner planes held. The barriers use this stack's line-up, HSE06 edges for the channel, and dielectric-dependent PBE0 edges for the vibrating glass. The channel is two mirrored halves, whose backs are capped with hydrogen and face each other across a gap.", "check_against_measurements": {"summary": "Barriers for holes were compared with 18 photoemission values from three groups, mostly of simple oxides on GaN. A change of insulator within one group's values was 0.63 eV off, against 1.03 eV for predicting no change, but among the metal oxides alone it was hardly better than predicting no change. Barriers for electrons failed the same check (1.6 eV off, no better than no change), and oxynitrides, the interface's own dipole and the other properties are unchecked.", "properties": {"barrier for holes": {"bar": "missed, with an error in a change of 0.63 eV, where 0.5 was allowed and predicting no change gives 1.03", "least_change_taken_as_resolved": "0.65 eV"}}, "failed": {"barrier for electrons": "an error in a change of 1.63 eV, against a bar of 0.50 and 1.60 for predicting no change"}}, "known_limit": "Against 12 measured cases on GaN and SiC, ten of this method's conduction edges were within about 0.8 eV, as often high as low. MgO's was about 3 eV too low, and that of an oxide of Al and Ti 1.5 eV too high. So a change in the barrier for electrons between insulators was no better than predicting none.", "caveats": ["By our own rule, a cell is partly crystallised if its cations' strongest Bragg peak is over half a perfect crystal's. Glassy ones have 0.15 to 0.4 of it, and some lie between.", "The hybrid's gaps of these glasses can miss those of real films by about 2 eV either way. Silica's is 9.9 eV against a measured 8.9 (Afanas'ev and Stesmans, 2000), and MgO's barriers on GaN are 2.3 eV for holes and 0.1 for electrons, against a measured 1.2 and 2.8 (Supardan and colleagues, 2019)."], "quench_ps": 13.8, "partly_crystallised": false, "strongest_bragg_peak_of_the_cations": 0.334, "barriers_ev": {"electrons": -0.787, "holes": 2.081}, "r2scan_gap_at_one_k_point_ev": 1.724, "largest_force_left_ev_angstrom": 0.044, "structure_from_learned_potential": {"lattice_angstrom": [[9.228, 5.328, 0.0], [-9.228, 5.328, 0.0], [0.0, 0.0, 45.471]], "sites_fractional": [["Si", 0.0006, 0.5095, 0.6008], ["Si", 0.1649, 0.8406, 0.6022], ["Si", 0.9993, 0.0049, 0.6032], ["Si", 0.1652, 0.3387, 0.6028], ["Si", 0.3319, 0.6742, 0.601], ["Si", 0.3378, 0.1778, 0.6052], ["Si", 0.5013, 0.5063, 0.6016], ["Si", 0.6659, 0.8416, 0.6031], ["Si", 0.4994, 0.006, 0.6024], ["Si", 0.667, 0.3404, 0.6032], ["Si", 0.8358, 0.6759, 0.6034], ["Si", 0.8341, 0.1729, 0.6028], ["C", 0.1668, 0.6745, 0.5879], ["C", 0.3329, 0.0079, 0.5897], ["C", 0.1683, 0.1734, 0.5901], ["C", 0.3324, 0.5054, 0.589], ["C", 0.4988, 0.8386, 0.5882], ["C", 0.5013, 0.3397, 0.5886], ["C", 0.6674, 0.6738, 0.5893], ["C", 0.8336, 0.0065, 0.5889], ["C", 0.6675, 0.1727, 0.5892], ["C", 0.8332, 0.5066, 0.5888], ["C", 0.0004, 0.8399, 0.5882], ["C", 0.0003, 0.3398, 0.5888], ["Si", 0.1667, 0.6682, 0.5468], ["Si", 0.333, 0.0018, 0.5479], ["Si", 0.1672, 0.1677, 0.5481], ["Si", 0.3331, 0.5005, 0.5473], ["Si", 0.5, 0.8343, 0.5472], ["Si", 0.5001, 0.3339, 0.5475], ["Si", 0.6671, 0.668, 0.5477], ["Si", 0.8333, 0.0009, 0.5476], ["Si", 0.6668, 0.1676, 0.5477], ["Si", 0.8329, 0.501, 0.5475], ["Si", 0.9999, 0.8344, 0.5473], ["Si", 0.9998, 0.3339, 0.5473], ["C", 0.1667, 0.5, 0.5336], ["C", 0.3333, 0.8333, 0.5336], ["C", 0.1667, 1.0, 0.5336], ["C", 0.3333, 0.3333, 0.5336], ["C", 0.5, 0.6667, 0.5336], ["C", 0.5, 0.1667, 0.5336], ["C", 0.6667, 0.5, 0.5336], ["C", 0.8333, 0.8333, 0.5336], ["C", 0.6667, 1.0, 0.5336], ["C", 0.8333, 0.3333, 0.5336], ["C", 0.0, 0.6667, 0.5336], ["C", 0.0, 0.1667, 0.5336], ["Si", 0.1667, 0.5, 0.4919], ["Si", 0.3333, 0.8333, 0.4919], ["Si", 0.1667, 1.0, 0.4919], ["Si", 0.3333, 0.3333, 0.4919], ["Si", 0.5, 0.6667, 0.4919], ["Si", 0.5, 0.1667, 0.4919], ["Si", 0.6667, 0.5, 0.4919], ["Si", 0.8333, 0.8333, 0.4919], ["Si", 0.6667, 1.0, 0.4919], ["Si", 0.8333, 0.3333, 0.4919], ["Si", 0.0, 0.6667, 0.4919], ["Si", 0.0, 0.1667, 0.4919], ["C", 0.1667, 0.6667, 0.4781], ["C", 0.3333, 0.0, 0.4781], ["C", 0.1667, 0.1667, 0.4781], ["C", 0.3333, 0.5, 0.4781], ["C", 0.5, 0.8333, 0.4781], ["C", 0.5, 0.3333, 0.4781], ["C", 0.6667, 0.6667, 0.4781], ["C", 0.8333, 0.0, 0.4781], ["C", 0.6667, 0.1667, 0.4781], ["C", 0.8333, 0.5, 0.4781], ["C", 0.0, 0.8333, 0.4781], ["C", 0.0, 0.3333, 0.4781], ["Si", 0.1667, 0.6667, 0.4365], ["Si", 0.3333, 0.0, 0.4365], ["Si", 0.1667, 0.1667, 0.4365], ["Si", 0.3333, 0.5, 0.4365], ["Si", 0.5, 0.8333, 0.4365], ["Si", 0.5, 0.3333, 0.4365], ["Si", 0.6667, 0.6667, 0.4365], ["Si", 0.8333, 0.0, 0.4365], ["Si", 0.6667, 0.1667, 0.4365], ["Si", 0.8333, 0.5, 0.4365], ["Si", 0.0, 0.8333, 0.4365], ["Si", 0.0, 0.3333, 0.4365], ["C", 1.0, 0.5, 0.4228], ["C", 0.1667, 0.8333, 0.4228], ["C", 0.0, 0.0, 0.4228], ["C", 0.1667, 0.3333, 0.4228], ["C", 0.3333, 0.6667, 0.4228], ["C", 0.3333, 0.1667, 0.4228], ["C", 0.5, 0.5, 0.4228], ["C", 0.6667, 0.8333, 0.4228], ["C", 0.5, 1.0, 0.4228], ["C", 0.6667, 0.3333, 0.4228], ["C", 0.8333, 0.6667, 0.4228], ["C", 0.8333, 0.1667, 0.4228], ["Si", 1.0, 0.5, 0.3812], ["Si", 0.1667, 0.8333, 0.3812], ["Si", 0.0, 0.0, 0.3812], ["Si", 0.1667, 0.3333, 0.3812], ["Si", 0.3333, 0.6667, 0.3812], ["Si", 0.3333, 0.1667, 0.3812], ["Si", 0.5, 0.5, 0.3812], ["Si", 0.6667, 0.8333, 0.3812], ["Si", 0.5, 1.0, 0.3812], ["Si", 0.6667, 0.3333, 0.3812], ["Si", 0.8333, 0.6667, 0.3812], ["Si", 0.8333, 0.1667, 0.3812], ["C", 0.1667, 0.6667, 0.3673], ["C", 0.3333, 0.0, 0.3673], ["C", 0.1667, 0.1667, 0.3673], ["C", 0.3333, 0.5, 0.3673], ["C", 0.5, 0.8333, 0.3673], ["C", 0.5, 0.3333, 0.3673], ["C", 0.6667, 0.6667, 0.3673], ["C", 0.8333, 0.0, 0.3673], ["C", 0.6667, 0.1667, 0.3673], ["C", 0.8333, 0.5, 0.3673], ["C", 0.0, 0.8333, 0.3673], ["C", 0.0, 0.3333, 0.3673], ["H", 0.1667, 0.6667, 0.3438], ["H", 0.3333, 0.0, 0.3438], ["H", 0.1667, 0.1667, 0.3438], ["H", 0.3333, 0.5, 0.3438], ["H", 0.5, 0.8333, 0.3438], ["H", 0.5, 0.3333, 0.3438], ["H", 0.6667, 0.6667, 0.3438], ["H", 0.8333, 0.0, 0.3438], ["H", 0.6667, 0.1667, 0.3438], ["H", 0.8333, 0.5, 0.3438], ["H", 0.0, 0.8333, 0.3438], ["H", 0.0, 0.3333, 0.3438], ["Si", 0.9999, 0.5005, 0.9999], ["Si", 0.1671, 0.8356, 0.9992], ["Si", 0.9973, 0.9999, 0.999], ["Si", 0.1654, 0.3319, 0.0001], ["Si", 0.3341, 0.6686, 0.0007], ["Si", 0.3292, 0.161, 0.999], ["Si", 0.499, 0.4973, 0.0004], ["Si", 0.6674, 0.8322, 0.0008], ["Si", 0.4979, 0.999, 0.0001], ["Si", 0.6669, 0.3301, 0.9999], ["Si", 0.8318, 0.6622, 0.9998], ["Si", 0.8336, 0.166, 0.9994], ["C", 0.1669, 0.6677, 0.0133], ["C", 0.3325, 0.9989, 0.0145], ["C", 0.165, 0.1653, 0.0135], ["C", 0.3333, 0.5, 0.0137], ["C", 0.5007, 0.8331, 0.014], ["C", 0.4983, 0.3305, 0.0129], ["C", 0.6658, 0.6642, 0.0137], ["C", 0.832, 0.9991, 0.0141], ["C", 0.6662, 0.1644, 0.0138], ["C", 0.8328, 0.498, 0.0142], ["C", 0.9979, 0.832, 0.0129], ["C", 0.9998, 0.3335, 0.0137], ["Si", 0.1666, 0.6671, 0.0551], ["Si", 0.3331, 1.0, 0.0553], ["Si", 0.1662, 0.1661, 0.055], ["Si", 0.3333, 0.4999, 0.0553], ["Si", 0.5002, 0.8336, 0.0555], ["Si", 0.4994, 0.3325, 0.0549], ["Si", 0.6667, 0.6662, 0.0554], ["Si", 0.8333, 0.0001, 0.0553], ["Si", 0.6666, 0.1663, 0.0551], ["Si", 0.8333, 0.4996, 0.0553], ["Si", 0.9998, 0.8333, 0.0547], ["Si", 0.9997, 0.3332, 0.0551], ["C", 0.1667, 0.5, 0.0691], ["C", 0.3333, 0.8333, 0.0691], ["C", 0.1667, 1.0, 0.0691], ["C", 0.3333, 0.3333, 0.0691], ["C", 0.5, 0.6667, 0.0691], ["C", 0.5, 0.1667, 0.0691], ["C", 0.6667, 0.5, 0.0691], ["C", 0.8333, 0.8333, 0.0691], ["C", 0.6667, 1.0, 0.0691], ["C", 0.8333, 0.3333, 0.0691], ["C", 0.0, 0.6667, 0.0691], ["C", 0.0, 0.1667, 0.0691], ["Si", 0.1667, 0.5, 0.1107], ["Si", 0.3333, 0.8333, 0.1107], ["Si", 0.1667, 1.0, 0.1107], ["Si", 0.3333, 0.3333, 0.1107], ["Si", 0.5, 0.6667, 0.1107], ["Si", 0.5, 0.1667, 0.1107], ["Si", 0.6667, 0.5, 0.1107], ["Si", 0.8333, 0.8333, 0.1107], ["Si", 0.6667, 1.0, 0.1107], ["Si", 0.8333, 0.3333, 0.1107], ["Si", 0.0, 0.6667, 0.1107], ["Si", 0.0, 0.1667, 0.1107], ["C", 0.1667, 0.6667, 0.1246], ["C", 0.3333, 0.0, 0.1246], ["C", 0.1667, 0.1667, 0.1246], ["C", 0.3333, 0.5, 0.1246], ["C", 0.5, 0.8333, 0.1246], ["C", 0.5, 0.3333, 0.1246], ["C", 0.6667, 0.6667, 0.1246], ["C", 0.8333, 0.0, 0.1246], ["C", 0.6667, 0.1667, 0.1246], ["C", 0.8333, 0.5, 0.1246], ["C", 0.0, 0.8333, 0.1246], ["C", 0.0, 0.3333, 0.1246], ["Si", 0.1667, 0.6667, 0.1661], ["Si", 0.3333, 0.0, 0.1661], ["Si", 0.1667, 0.1667, 0.1661], ["Si", 0.3333, 0.5, 0.1661], ["Si", 0.5, 0.8333, 0.1661], ["Si", 0.5, 0.3333, 0.1661], ["Si", 0.6667, 0.6667, 0.1661], ["Si", 0.8333, 0.0, 0.1661], ["Si", 0.6667, 0.1667, 0.1661], ["Si", 0.8333, 0.5, 0.1661], ["Si", 0.0, 0.8333, 0.1661], ["Si", 0.0, 0.3333, 0.1661], ["C", 1.0, 0.5, 0.1798], ["C", 0.1667, 0.8333, 0.1798], ["C", 0.0, 0.0, 0.1798], ["C", 0.1667, 0.3333, 0.1798], ["C", 0.3333, 0.6667, 0.1798], ["C", 0.3333, 0.1667, 0.1798], ["C", 0.5, 0.5, 0.1798], ["C", 0.6667, 0.8333, 0.1798], ["C", 0.5, 1.0, 0.1798], ["C", 0.6667, 0.3333, 0.1798], ["C", 0.8333, 0.6667, 0.1798], ["C", 0.8333, 0.1667, 0.1798], ["Si", 1.0, 0.5, 0.2215], ["Si", 0.1667, 0.8333, 0.2215], ["Si", 0.0, 0.0, 0.2215], ["Si", 0.1667, 0.3333, 0.2215], ["Si", 0.3333, 0.6667, 0.2215], ["Si", 0.3333, 0.1667, 0.2215], ["Si", 0.5, 0.5, 0.2215], ["Si", 0.6667, 0.8333, 0.2215], ["Si", 0.5, 1.0, 0.2215], ["Si", 0.6667, 0.3333, 0.2215], ["Si", 0.8333, 0.6667, 0.2215], ["Si", 0.8333, 0.1667, 0.2215], ["C", 0.1667, 0.6667, 0.2354], ["C", 0.3333, 0.0, 0.2354], ["C", 0.1667, 0.1667, 0.2354], ["C", 0.3333, 0.5, 0.2354], ["C", 0.5, 0.8333, 0.2354], ["C", 0.5, 0.3333, 0.2354], ["C", 0.6667, 0.6667, 0.2354], ["C", 0.8333, 0.0, 0.2354], ["C", 0.6667, 0.1667, 0.2354], ["C", 0.8333, 0.5, 0.2354], ["C", 0.0, 0.8333, 0.2354], ["C", 0.0, 0.3333, 0.2354], ["H", 0.1667, 0.6667, 0.2589], ["H", 0.3333, 0.0, 0.2589], ["H", 0.1667, 0.1667, 0.2589], ["H", 0.3333, 0.5, 0.2589], ["H", 0.5, 0.8333, 0.2589], ["H", 0.5, 0.3333, 0.2589], ["H", 0.6667, 0.6667, 0.2589], ["H", 0.8333, 0.0, 0.2589], ["H", 0.6667, 0.1667, 0.2589], ["H", 0.8333, 0.5, 0.2589], ["H", 0.0, 0.8333, 0.2589], ["H", 0.0, 0.3333, 0.2589], ["O", 0.6956, 0.485, 0.9145], ["O", 0.6731, 0.3068, 0.8648], ["Ta", 0.4259, 0.7281, 0.7629], ["O", 0.1373, 0.9655, 0.9079], ["Ta", 0.8421, 0.553, 0.7197], ["O", 0.6794, 0.9883, 0.9147], ["O", 0.3175, 0.1411, 0.9637], ["O", 0.8049, 0.8232, 0.693], ["O", 0.4236, 0.436, 0.6928], ["O", 0.9689, 0.6911, 0.751], ["O", 0.3406, 0.5286, 0.7644], ["Ta", 0.7052, 0.191, 0.8359], ["O", 0.1696, 0.3228, 0.8526], ["O", 0.0888, 0.0178, 0.85], ["Ta", 0.8451, 0.7833, 0.7716], ["O", 0.1592, 0.3531, 0.6398], ["O", 0.1508, 0.8302, 0.6384], ["O", 0.4789, 0.7007, 0.6834], ["O", 0.4899, 0.5005, 0.638], ["Sn", 0.4465, 0.1538, 0.7752], ["O", 0.9887, 0.0029, 0.9635], ["O", 0.5425, 0.086, 0.746], ["Sn", 0.5469, 0.9003, 0.6666], ["O", 0.505, 0.1971, 0.6966], ["O", 0.7257, 0.6313, 0.7409], ["O", 0.3553, 0.1991, 0.6407], ["Sn", 0.5232, 0.3472, 0.6666], ["O", 0.4624, 0.4454, 0.8824], ["O", 0.3271, 0.9718, 0.8009], ["Sn", 0.6188, 0.6599, 0.7061], ["O", 0.9997, 0.6772, 0.6902], ["Sn", 0.315, 0.019, 0.7056], ["Ta", 0.1176, 0.6965, 0.8496], ["Sn", 0.1613, 0.822, 0.7744], ["O", 0.8473, 0.3686, 0.6946], ["O", 0.4527, 0.1734, 0.9152], ["Sn", 0.9096, 0.1263, 0.7761], ["O", 0.2237, 0.438, 0.9028], ["Ta", 0.2822, 0.9914, 0.9333], ["O", 0.344, 0.8596, 0.6876], ["Ta", 0.2643, 0.0526, 0.8355], ["O", 0.4922, 0.8144, 0.7984], ["Ta", 0.3136, 0.363, 0.7873], ["O", 0.0187, 0.8691, 0.7934], ["O", 0.8788, 0.9534, 0.7545], ["Sn", 0.168, 0.696, 0.6668], ["O", 0.5747, 0.7744, 0.7369], ["O", 0.6692, 0.3491, 0.6388], ["O", 0.3436, 0.6732, 0.9639], ["O", 0.6747, 0.0552, 0.6934], ["Sn", 0.8332, 0.4297, 0.9375], ["Sn", 0.501, 0.8546, 0.9343], ["O", 0.7421, 0.3838, 0.7408], ["O", 0.4842, 0.6977, 0.8547], ["Sn", 0.6745, 0.6507, 0.9361], ["O", 0.6147, 0.2261, 0.8036], ["O", 0.399, 0.1922, 0.8587], ["O", 0.1022, 0.6768, 0.8095], ["O", 0.4841, 0.9874, 0.9645], ["O", 0.6692, 0.8275, 0.964], ["O", 0.8426, 0.1843, 0.639], ["Sn", 0.3334, 0.5098, 0.6641], ["O", 0.1564, 0.5086, 0.6841], ["O", 0.1729, 0.8489, 0.9637], ["O", 0.0017, 0.5089, 0.964], ["O", 0.3216, 0.673, 0.6379], ["O", 0.2864, 0.1794, 0.8041], ["Sn", 0.6406, 0.8543, 0.8308], ["O", 0.8162, 0.6398, 0.9638], ["O", 0.9738, 0.1051, 0.899], ["O", 0.4953, 0.0043, 0.6379], ["O", 0.7147, 0.7535, 0.8006], ["Sn", 0.9676, 0.352, 0.6633], ["O", 0.2633, 0.0161, 0.7478], ["O", 0.1118, 0.2677, 0.7805], ["O", 0.3908, 0.4673, 0.8216], ["Sn", 0.0195, 0.3002, 0.8814], ["O", 0.6597, 0.8514, 0.6383], ["Sn", 0.854, 0.0244, 0.9364], ["O", 0.135, 0.9879, 0.6897], ["O", 0.8424, 0.6861, 0.6386], ["O", 0.1862, 0.5772, 0.8622], ["O", 0.1722, 0.3394, 0.9642], ["O", 0.3415, 0.8678, 0.9154], ["Ta", 0.5379, 0.3201, 0.8885], ["O", 0.7719, 0.062, 0.8082], ["O", 0.9974, 0.0033, 0.6384], ["O", 0.4448, 0.3356, 0.7635], ["Ta", 0.9543, 0.8973, 0.8802], ["O", 0.9092, 0.3699, 0.9053], ["O", 0.8021, 0.8726, 0.8572], ["Ta", 0.7024, 0.1965, 0.7215], ["O", 0.6038, 0.0073, 0.8507], ["O", 0.4962, 0.5019, 0.9632], ["Sn", 0.9619, 0.8478, 0.6671], ["O", 0.8509, 0.2012, 0.7431], ["O", 0.6695, 0.3246, 0.9643], ["Sn", 0.3192, 0.498, 0.9406], ["O", 0.8392, 0.1674, 0.9637], ["O", 0.6931, 0.519, 0.691], ["O", 0.4994, 0.6636, 0.9198], ["O", 0.9721, 0.7282, 0.8689], ["O", 0.8311, 0.8251, 0.916], ["O", 0.9017, 0.2908, 0.8457], ["Ta", 0.3407, 0.5052, 0.8615], ["O", 0.2768, 0.7595, 0.7504], ["O", 0.0124, 0.5223, 0.6373], ["O", 0.2632, 0.8833, 0.8537]]}, "structure_after_r2scan": {"lattice_angstrom": [[9.228, 5.328, 0.0], [-9.228, 5.328, 0.0], [0.0, 0.0, 45.471]], "sites_fractional": [["Si", 0.0004, 0.5049, 0.6008], ["Si", 0.1648, 0.8366, 0.6023], ["Si", 0.9998, 0.0016, 0.6032], ["Si", 0.1657, 0.3344, 0.6023], ["Si", 0.3332, 0.6702, 0.6009], ["Si", 0.3378, 0.1732, 0.605], ["Si", 0.5021, 0.5023, 0.6016], ["Si", 0.6666, 0.8369, 0.6026], ["Si", 0.4996, 0.0018, 0.6026], ["Si", 0.6674, 0.3361, 0.6031], ["Si", 0.8356, 0.6714, 0.6032], ["Si", 0.8338, 0.1683, 0.6025], ["C", 0.1674, 0.6708, 0.5883], ["C", 0.333, 0.0038, 0.59], ["C", 0.1686, 0.1696, 0.5901], ["C", 0.3332, 0.502, 0.5891], ["C", 0.4993, 0.8352, 0.5883], ["C", 0.5016, 0.336, 0.5887], ["C", 0.6677, 0.6697, 0.5892], ["C", 0.8341, 0.0027, 0.5889], ["C", 0.6672, 0.1687, 0.5893], ["C", 0.8336, 0.5029, 0.589], ["C", 0.0006, 0.8365, 0.5884], ["C", 0.0004, 0.3362, 0.5888], ["Si", 0.1668, 0.6678, 0.5469], ["Si", 0.333, 0.001, 0.5479], ["Si", 0.1673, 0.167, 0.5479], ["Si", 0.3333, 0.5, 0.5472], ["Si", 0.5, 0.8337, 0.5471], ["Si", 0.5002, 0.3333, 0.5474], ["Si", 0.6672, 0.6672, 0.5475], ["Si", 0.8333, 0.0003, 0.5475], ["Si", 0.6667, 0.1668, 0.5476], ["Si", 0.8329, 0.5004, 0.5474], ["Si", 0.0, 0.8339, 0.5473], ["Si", 0.9998, 0.3333, 0.5471], ["C", 0.1667, 0.5, 0.5336], ["C", 0.3333, 0.8333, 0.5336], ["C", 0.1667, 1.0, 0.5336], ["C", 0.3333, 0.3333, 0.5336], ["C", 0.5, 0.6667, 0.5336], ["C", 0.5, 0.1667, 0.5336], ["C", 0.6667, 0.5, 0.5336], ["C", 0.8333, 0.8333, 0.5336], ["C", 0.6667, 1.0, 0.5336], ["C", 0.8333, 0.3333, 0.5336], ["C", 0.0, 0.6667, 0.5336], ["C", 0.0, 0.1667, 0.5336], ["Si", 0.1667, 0.5, 0.4919], ["Si", 0.3333, 0.8333, 0.4919], ["Si", 0.1667, 1.0, 0.4919], ["Si", 0.3333, 0.3333, 0.4919], ["Si", 0.5, 0.6667, 0.4919], ["Si", 0.5, 0.1667, 0.4919], ["Si", 0.6667, 0.5, 0.4919], ["Si", 0.8333, 0.8333, 0.4919], ["Si", 0.6667, 1.0, 0.4919], ["Si", 0.8333, 0.3333, 0.4919], ["Si", 0.0, 0.6667, 0.4919], ["Si", 0.0, 0.1667, 0.4919], ["C", 0.1667, 0.6667, 0.4781], ["C", 0.3333, 0.0, 0.4781], ["C", 0.1667, 0.1667, 0.4781], ["C", 0.3333, 0.5, 0.4781], ["C", 0.5, 0.8333, 0.4781], ["C", 0.5, 0.3333, 0.4781], ["C", 0.6667, 0.6667, 0.4781], ["C", 0.8333, 0.0, 0.4781], ["C", 0.6667, 0.1667, 0.4781], ["C", 0.8333, 0.5, 0.4781], ["C", 0.0, 0.8333, 0.4781], ["C", 0.0, 0.3333, 0.4781], ["Si", 0.1667, 0.6667, 0.4365], ["Si", 0.3333, 0.0, 0.4365], ["Si", 0.1667, 0.1667, 0.4365], ["Si", 0.3333, 0.5, 0.4365], ["Si", 0.5, 0.8333, 0.4365], ["Si", 0.5, 0.3333, 0.4365], ["Si", 0.6667, 0.6667, 0.4365], ["Si", 0.8333, 0.0, 0.4365], ["Si", 0.6667, 0.1667, 0.4365], ["Si", 0.8333, 0.5, 0.4365], ["Si", 0.0, 0.8333, 0.4365], ["Si", 0.0, 0.3333, 0.4365], ["C", 1.0, 0.5, 0.4228], ["C", 0.1667, 0.8333, 0.4228], ["C", 0.0, 0.0, 0.4228], ["C", 0.1667, 0.3333, 0.4228], ["C", 0.3333, 0.6667, 0.4228], ["C", 0.3333, 0.1667, 0.4228], ["C", 0.5, 0.5, 0.4228], ["C", 0.6667, 0.8333, 0.4228], ["C", 0.5, 1.0, 0.4228], ["C", 0.6667, 0.3333, 0.4228], ["C", 0.8333, 0.6667, 0.4228], ["C", 0.8333, 0.1667, 0.4228], ["Si", 1.0, 0.5, 0.3812], ["Si", 0.1667, 0.8333, 0.3812], ["Si", 0.0, 0.0, 0.3812], ["Si", 0.1667, 0.3333, 0.3812], ["Si", 0.3333, 0.6667, 0.3812], ["Si", 0.3333, 0.1667, 0.3812], ["Si", 0.5, 0.5, 0.3812], ["Si", 0.6667, 0.8333, 0.3812], ["Si", 0.5, 1.0, 0.3812], ["Si", 0.6667, 0.3333, 0.3812], ["Si", 0.8333, 0.6667, 0.3812], ["Si", 0.8333, 0.1667, 0.3812], ["C", 0.1667, 0.6667, 0.3673], ["C", 0.3333, 0.0, 0.3673], ["C", 0.1667, 0.1667, 0.3673], ["C", 0.3333, 0.5, 0.3673], ["C", 0.5, 0.8333, 0.3673], ["C", 0.5, 0.3333, 0.3673], ["C", 0.6667, 0.6667, 0.3673], ["C", 0.8333, 0.0, 0.3673], ["C", 0.6667, 0.1667, 0.3673], ["C", 0.8333, 0.5, 0.3673], ["C", 0.0, 0.8333, 0.3673], ["C", 0.0, 0.3333, 0.3673], ["H", 0.1667, 0.6667, 0.3438], ["H", 0.3333, 0.0, 0.3438], ["H", 0.1667, 0.1667, 0.3438], ["H", 0.3333, 0.5, 0.3438], ["H", 0.5, 0.8333, 0.3438], ["H", 0.5, 0.3333, 0.3438], ["H", 0.6667, 0.6667, 0.3438], ["H", 0.8333, 0.0, 0.3438], ["H", 0.6667, 0.1667, 0.3438], ["H", 0.8333, 0.5, 0.3438], ["H", 0.0, 0.8333, 0.3438], ["H", 0.0, 0.3333, 0.3438], ["Si", 0.9998, 0.4985, 0.0003], ["Si", 0.1661, 0.8318, 0.0], ["Si", 0.9981, 0.9976, 0.9994], ["Si", 0.1654, 0.3298, 0.0003], ["Si", 0.3335, 0.6649, 0.0006], ["Si", 0.329, 0.1575, 0.9988], ["Si", 0.4991, 0.4949, 0.0006], ["Si", 0.6661, 0.8306, 0.0009], ["Si", 0.4967, 0.996, 0.0002], ["Si", 0.6677, 0.3291, 1.0], ["Si", 0.8305, 0.6619, 1.0], ["Si", 0.8337, 0.1634, 0.0008], ["C", 0.1669, 0.6648, 0.0134], ["C", 0.3323, 0.9966, 0.0146], ["C", 0.1657, 0.1636, 0.0133], ["C", 0.3331, 0.4974, 0.0137], ["C", 0.4996, 0.8307, 0.0139], ["C", 0.4985, 0.3279, 0.0126], ["C", 0.6644, 0.6632, 0.0139], ["C", 0.8322, 0.9971, 0.014], ["C", 0.6659, 0.1624, 0.0137], ["C", 0.8327, 0.4972, 0.0141], ["C", 0.9981, 0.8304, 0.0131], ["C", 0.9995, 0.331, 0.014], ["Si", 0.1667, 0.6664, 0.0552], ["Si", 0.3331, 0.9996, 0.0554], ["Si", 0.1665, 0.1658, 0.055], ["Si", 0.3333, 0.4996, 0.0554], ["Si", 0.4998, 0.8329, 0.0555], ["Si", 0.4996, 0.332, 0.0549], ["Si", 0.6662, 0.666, 0.0554], ["Si", 0.8332, 0.9997, 0.0555], ["Si", 0.6664, 0.1659, 0.0553], ["Si", 0.8333, 0.4995, 0.0553], ["Si", 0.9998, 0.833, 0.0549], ["Si", 0.9998, 0.3328, 0.0554], ["C", 0.1667, 0.5, 0.0691], ["C", 0.3333, 0.8333, 0.0691], ["C", 0.1667, 1.0, 0.0691], ["C", 0.3333, 0.3333, 0.0691], ["C", 0.5, 0.6667, 0.0691], ["C", 0.5, 0.1667, 0.0691], ["C", 0.6667, 0.5, 0.0691], ["C", 0.8333, 0.8333, 0.0691], ["C", 0.6667, 1.0, 0.0691], ["C", 0.8333, 0.3333, 0.0691], ["C", 0.0, 0.6667, 0.0691], ["C", 0.0, 0.1667, 0.0691], ["Si", 0.1667, 0.5, 0.1107], ["Si", 0.3333, 0.8333, 0.1107], ["Si", 0.1667, 1.0, 0.1107], ["Si", 0.3333, 0.3333, 0.1107], ["Si", 0.5, 0.6667, 0.1107], ["Si", 0.5, 0.1667, 0.1107], ["Si", 0.6667, 0.5, 0.1107], ["Si", 0.8333, 0.8333, 0.1107], ["Si", 0.6667, 1.0, 0.1107], ["Si", 0.8333, 0.3333, 0.1107], ["Si", 0.0, 0.6667, 0.1107], ["Si", 0.0, 0.1667, 0.1107], ["C", 0.1667, 0.6667, 0.1246], ["C", 0.3333, 0.0, 0.1246], ["C", 0.1667, 0.1667, 0.1246], ["C", 0.3333, 0.5, 0.1246], ["C", 0.5, 0.8333, 0.1246], ["C", 0.5, 0.3333, 0.1246], ["C", 0.6667, 0.6667, 0.1246], ["C", 0.8333, 0.0, 0.1246], ["C", 0.6667, 0.1667, 0.1246], ["C", 0.8333, 0.5, 0.1246], ["C", 0.0, 0.8333, 0.1246], ["C", 0.0, 0.3333, 0.1246], ["Si", 0.1667, 0.6667, 0.1661], ["Si", 0.3333, 0.0, 0.1661], ["Si", 0.1667, 0.1667, 0.1661], ["Si", 0.3333, 0.5, 0.1661], ["Si", 0.5, 0.8333, 0.1661], ["Si", 0.5, 0.3333, 0.1661], ["Si", 0.6667, 0.6667, 0.1661], ["Si", 0.8333, 0.0, 0.1661], ["Si", 0.6667, 0.1667, 0.1661], ["Si", 0.8333, 0.5, 0.1661], ["Si", 0.0, 0.8333, 0.1661], ["Si", 0.0, 0.3333, 0.1661], ["C", 1.0, 0.5, 0.1798], ["C", 0.1667, 0.8333, 0.1798], ["C", 0.0, 0.0, 0.1798], ["C", 0.1667, 0.3333, 0.1798], ["C", 0.3333, 0.6667, 0.1798], ["C", 0.3333, 0.1667, 0.1798], ["C", 0.5, 0.5, 0.1798], ["C", 0.6667, 0.8333, 0.1798], ["C", 0.5, 1.0, 0.1798], ["C", 0.6667, 0.3333, 0.1798], ["C", 0.8333, 0.6667, 0.1798], ["C", 0.8333, 0.1667, 0.1798], ["Si", 1.0, 0.5, 0.2215], ["Si", 0.1667, 0.8333, 0.2215], ["Si", 0.0, 0.0, 0.2215], ["Si", 0.1667, 0.3333, 0.2215], ["Si", 0.3333, 0.6667, 0.2215], ["Si", 0.3333, 0.1667, 0.2215], ["Si", 0.5, 0.5, 0.2215], ["Si", 0.6667, 0.8333, 0.2215], ["Si", 0.5, 1.0, 0.2215], ["Si", 0.6667, 0.3333, 0.2215], ["Si", 0.8333, 0.6667, 0.2215], ["Si", 0.8333, 0.1667, 0.2215], ["C", 0.1667, 0.6667, 0.2354], ["C", 0.3333, 0.0, 0.2354], ["C", 0.1667, 0.1667, 0.2354], ["C", 0.3333, 0.5, 0.2354], ["C", 0.5, 0.8333, 0.2354], ["C", 0.5, 0.3333, 0.2354], ["C", 0.6667, 0.6667, 0.2354], ["C", 0.8333, 0.0, 0.2354], ["C", 0.6667, 0.1667, 0.2354], ["C", 0.8333, 0.5, 0.2354], ["C", 0.0, 0.8333, 0.2354], ["C", 0.0, 0.3333, 0.2354], ["H", 0.1667, 0.6667, 0.2589], ["H", 0.3333, 0.0, 0.2589], ["H", 0.1667, 0.1667, 0.2589], ["H", 0.3333, 0.5, 0.2589], ["H", 0.5, 0.8333, 0.2589], ["H", 0.5, 0.3333, 0.2589], ["H", 0.6667, 0.6667, 0.2589], ["H", 0.8333, 0.0, 0.2589], ["H", 0.6667, 0.1667, 0.2589], ["H", 0.8333, 0.5, 0.2589], ["H", 0.0, 0.8333, 0.2589], ["H", 0.0, 0.3333, 0.2589], ["O", 0.6862, 0.4615, 0.913], ["O", 0.6789, 0.2737, 0.8664], ["Ta", 0.4359, 0.7008, 0.7622], ["O", 0.1348, 0.9413, 0.9089], ["Ta", 0.8492, 0.5337, 0.7191], ["O", 0.6826, 0.9911, 0.9161], ["O", 0.3165, 0.1318, 0.9635], ["O", 0.8125, 0.8166, 0.6921], ["O", 0.4239, 0.42, 0.6925], ["O", 0.9766, 0.6645, 0.7516], ["O", 0.36, 0.5024, 0.7625], ["Ta", 0.7116, 0.1644, 0.8367], ["O", 0.1774, 0.2985, 0.8511], ["O", 0.0958, 0.9967, 0.8517], ["Ta", 0.8599, 0.7622, 0.7717], ["O", 0.1615, 0.3458, 0.6396], ["O", 0.1493, 0.8223, 0.6389], ["O", 0.4859, 0.6891, 0.6837], ["O", 0.4915, 0.4934, 0.638], ["Sn", 0.4553, 0.1266, 0.7756], ["O", 0.9904, 0.0013, 0.9638], ["O", 0.5587, 0.0686, 0.7468], ["Sn", 0.5453, 0.8857, 0.6656], ["O", 0.5062, 0.1821, 0.6967], ["O", 0.7412, 0.6205, 0.7397], ["O", 0.3541, 0.1901, 0.6408], ["Sn", 0.5229, 0.3327, 0.6665], ["O", 0.4619, 0.4183, 0.881], ["O", 0.3376, 0.9467, 0.801], ["Sn", 0.6314, 0.6507, 0.7051], ["O", 0.0045, 0.6636, 0.6905], ["Sn", 0.3167, 0.0045, 0.7047], ["Ta", 0.1211, 0.6695, 0.8499], ["Sn", 0.1719, 0.7936, 0.7749], ["O", 0.8565, 0.3532, 0.6943], ["O", 0.4525, 0.1545, 0.915], ["Sn", 0.9187, 0.1066, 0.7755], ["O", 0.2299, 0.4114, 0.9026], ["Ta", 0.2839, 0.9767, 0.9342], ["O", 0.3437, 0.8439, 0.6873], ["Ta", 0.2676, 0.0281, 0.8353], ["O", 0.4988, 0.7829, 0.798], ["Ta", 0.3201, 0.3365, 0.787], ["O", 0.0318, 0.8415, 0.7945], ["O", 0.9027, 0.9368, 0.7553], ["Sn", 0.1688, 0.6832, 0.6658], ["O", 0.5899, 0.761, 0.7368], ["O", 0.6699, 0.3408, 0.6388], ["O", 0.3456, 0.6655, 0.9636], ["O", 0.6748, 0.0366, 0.693], ["Sn", 0.8405, 0.3387, 0.9425], ["Sn", 0.5058, 0.8448, 0.9358], ["O", 0.7508, 0.3646, 0.7407], ["O", 0.4936, 0.6716, 0.8537], ["Sn", 0.6731, 0.6194, 0.9342], ["O", 0.6231, 0.2013, 0.8045], ["O", 0.4074, 0.1691, 0.8569], ["O", 0.1101, 0.647, 0.8098], ["O", 0.4841, 0.9832, 0.9643], ["O", 0.6681, 0.8329, 0.964], ["O", 0.8423, 0.1759, 0.6388], ["Sn", 0.3383, 0.5004, 0.6642], ["O", 0.1618, 0.4986, 0.684], ["O", 0.1729, 0.8386, 0.9644], ["O", 0.9998, 0.496, 0.9643], ["O", 0.3258, 0.6669, 0.6383], ["O", 0.2813, 0.1475, 0.8028], ["Sn", 0.6502, 0.8286, 0.8299], ["O", 0.8156, 0.65, 0.9646], ["O", 0.9737, 0.077, 0.8987], ["O", 0.4944, 0.9951, 0.6382], ["O", 0.7262, 0.7296, 0.8001], ["Sn", 0.9762, 0.3413, 0.6622], ["O", 0.2747, 0.9867, 0.7476], ["O", 0.1179, 0.2539, 0.7806], ["O", 0.3971, 0.4427, 0.8207], ["Sn", 0.0294, 0.2702, 0.8805], ["O", 0.6603, 0.841, 0.638], ["Sn", 0.8496, 0.9969, 0.9357], ["O", 0.135, 0.9764, 0.6909], ["O", 0.843, 0.6782, 0.6386], ["O", 0.1954, 0.5556, 0.8627], ["O", 0.1701, 0.3371, 0.9643], ["O", 0.3443, 0.8529, 0.9163], ["Ta", 0.5461, 0.3006, 0.8887], ["O", 0.78, 0.0374, 0.8074], ["O", 0.0004, 0.9996, 0.6385], ["O", 0.4557, 0.3078, 0.7646], ["Ta", 0.9585, 0.8687, 0.8804], ["O", 0.921, 0.3382, 0.9053], ["O", 0.8085, 0.8439, 0.8563], ["Ta", 0.7129, 0.1792, 0.7212], ["O", 0.613, 0.9786, 0.8504], ["O", 0.495, 0.4924, 0.9633], ["Sn", 0.9684, 0.8417, 0.6659], ["O", 0.8627, 0.1782, 0.7416], ["O", 0.674, 0.3223, 0.9639], ["Sn", 0.3219, 0.4893, 0.9405], ["O", 0.8404, 0.1657, 0.9637], ["O", 0.6966, 0.5031, 0.6912], ["O", 0.5039, 0.6525, 0.9196], ["O", 0.9747, 0.7011, 0.8693], ["O", 0.8256, 0.8052, 0.9155], ["O", 0.9095, 0.2664, 0.8455], ["Ta", 0.3468, 0.4822, 0.861], ["O", 0.2816, 0.726, 0.7509], ["O", 0.0128, 0.513, 0.6377], ["O", 0.2646, 0.8567, 0.8533]]}, "definitions": "The barrier for holes is the channel's valence edge less the insulator's, and that for electrons is the insulator's conduction edge less the channel's. By our own rule, the glass's valence edge passes over one filled level for every 20 anions, which in oxides usually puts it 0.2 to 0.7 eV under the highest, and with nitrogen can put it further. Its conduction edge passes over up to as many empty levels that are spread over fewer than ten atoms.", "run_times": ["r²SCAN and HSE06 on the channel's crystal (8 atoms): 8 s on 16 vCPUs (Intel Xeon).", "melt, quench and vibrations of the glass with PET-MAD, 6 runs (112 atoms): 1,865 to 2,452 s each on 4 vCPUs (AMD EPYC).", "r²SCAN relaxation of the glass in the DFT code, 6 runs (112 atoms): 153 to 952 s each on 16 vCPUs (AMD EPYC, Intel Xeon).", "levels of the glass in the DFT code, once with HSE06 and twice with dielectric-dependent PBE0, 6 runs (112 atoms): 381 to 1,181 s each on 16 vCPUs (AMD EPYC, Intel Xeon).", "melt and quench of the insulator on the channel with PET-MAD, 10 runs (276 atoms): 595 to 3,825 s each on 16 vCPUs (AMD EPYC, Intel Xeon).", "r²SCAN relaxation of the stack in the DFT code, 10 runs (372 atoms): 335 to 848 s each on 16 vCPUs (Intel Xeon)."]}